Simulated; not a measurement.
{"formula": "HfPd14Cu", "space_group": "P4/mmm", "property": "orbital make-up of the electronic states", "method": {"name": "r²SCAN, with Löwdin's projections of the states", "program": "our DFT code", "known_error": "In our tests on 61 crystals, our DFT code and VASP agreed within 0.05 eV on a centre and 1 point on a share nine times in ten, but another choice of orbitals often changes a share by 10 to 60% of itself, and typically moves a centre by 0.1 eV, or by 0.3 for an early metal's d and 0.7 for a metal's p."}, "notes": ["Our DFT code projects the states on free atoms' orbitals, made orthogonal by Löwdin's method, and our own script averages over energy, so counts and shares are approximate.", "A shell's centre is the mean energy of the middle 80% of its filled states, over all its element's atoms, and its marks are the means around their 10% and 90% points. Its count includes its share of the bonds, so a formally empty shell has one too.", "Energies are from the Fermi level, and states are counted down to −12 eV, or −17 for Hf 5d. A shell may have gaps between its marks, so its centre is a mean and needn't be a level. Weight in a distant band can pull a mark far out, and the centre too.", "Densities of states are of both spins, and are converged to about 5%, except beside narrow peaks and in dips. Those at the Fermi level are averaged over about 0.1 eV, so beside a steep edge they take in its tail.", "The rest of the states lies in shells that aren't named, such as most elements' outer s, or in no orbital, as between the atoms. Most metals' empty p shells aren't projected on, so their neighbours' counts and shares take in part of that weight.", "These states are calculated without spin–orbit coupling, which would split Hf 5d."], "values": {"filled_shells": {"Hf 5d": {"electrons_per_atom": 2.6, "centre_eV": -3.36, "lower_mark_eV": -5.0, "upper_mark_eV": -1.0}, "Pd 4d": {"electrons_per_atom": 9.3, "centre_eV": -2.58, "lower_mark_eV": -4.6, "upper_mark_eV": -0.5}, "Cu 3d": {"electrons_per_atom": 9.8, "centre_eV": -1.97, "lower_mark_eV": -3.5, "upper_mark_eV": -0.8}}, "states_at_the_fermi_level_per_eV_per_atom": 1.03, "mean_states_per_eV_per_atom_in_ranges_from_the_fermi_level": {"−1.5 to 0 eV": 1.71, "−0.3 to 0 eV": 1.47, "0 to 0.3 eV": 0.64, "0 to 1.5 eV": 0.39}, "shares_at_the_fermi_level_percent": {"Pd 4d": 90, "Cu 3d": 1, "Hf 5d": 1, "the rest": 8}, "states_at_the_fermi_level_per_eV_per_atom_of_its_element": {"Hf 5d": 0.14, "Pd 4d": 1.06, "Cu 3d": 0.15}}, "structure": {"cell": {"a": 5.545, "c": 7.804}, "sites": [["Hf", "1a", 0, 0, 0], ["Pd", "1b", 0, 0, 0.5], ["Pd", "1d", 0.5, 0.5, 0.5], ["Pd", "2e", 0, 0.5, 0.5], ["Pd", "2f", 0, 0.5, 0], ["Pd", "8r", 0.2509, 0.2509, 0.2458], ["Cu", "1c", 0.5, 0.5, 0]], "relaxed_in": "r²SCAN", "starting_structure": "a calculated one from the Alexandria database"}, "ground_state": {"method": "r²SCAN", "program": "our DFT code", "energy_above_hull_meV_per_atom": 20, "magnetic_order": "none"}, "notes_on_the_results": {"notes": ["Within 1.5 eV of the Fermi level the density of states, per eV and atom and averaged over about 0.1 eV, is highest (1.99) at −0.50 eV. Within 1.5 eV of the Fermi level it is lowest (0.19) at the upper end of that range."]}, "run_times": {"this_property": ["Our DFT code, r²SCAN single point with density of states (16 atoms, 245 k-points, 1,296-point k-mesh for the density of states): 66 s on 16 vCPUs (Intel Xeon)."]}}